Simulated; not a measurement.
{"formula": "HfTiS4", "space_group": "C2/m", "property": "band gap under pressure", "method": {"name": "r²SCAN+rVV10, from cells of slightly less and more volume with the shape and atoms relaxed, at 0 K", "program": "dft", "known_error": "In our tests of r²SCAN on nine mostly stiff crystals without moments, the gap's dE/d ln V was on average 1.0 eV from the measured one and its dE/dP 7 meV per GPa, though a soft crystal's error per GPa can be many times that."}, "notes": ["Its molecules, chains or layers are only weakly bound to one another, so the modulus, and any slope per GPa, is rough.", "The slopes leave out spin–orbit coupling, which can change them."], "caution": "Some of these results are doubtful; see the notes after them.", "values": {"gap_slope_with_pressure_meV_per_GPa": null, "gap_slope_with_log_volume_eV": null, "least_direct_gap_slope_with_log_volume_eV": null, "hydrostatic_bulk_modulus_GPa": 31.2}, "structure": {"cell": {"a": 13.117, "b": 3.528, "c": 6.107, "beta": 117.63}, "sites": [["Hf", "2a", 0, 0, 0], ["Ti", "2d", 0, 0.5, 0.5], ["S", "4i", 0.1209, 0, 0.7768], ["S", "4i", 0.3764, 0, 0.6996]], "relaxed_in": "r²SCAN+rVV10", "starting_structure": "a calculated one from the Alexandria database"}, "ground_state": {"method": "r²SCAN+rVV10", "program": "dft", "energy_above_hull_meV_per_atom": 18, "band_gap_eV": 0.56, "band_gap_with_spin_orbit_eV": 0.53, "magnetic_order": "none"}, "notes_on_the_results": {"notes": ["With 2% less and more volume (steps of 0.02 in ln V), and the shape and atoms relaxed, the pressure changes by +0.70 and −0.55 GPa, which is a bulk modulus of 31.2 GPa. Each 1% of volume changes a by 0.60%, b by 0.13% and c by 0.13%, and the angles too.", "The r²SCAN+rVV10 gap changes by −88 meV when squeezed and by +57 meV when stretched. Those make no single slope. The squeezed side alone gives a dE/d ln V of 4.42 eV and the stretched side 2.84, and neither counts as a result.", "The least direct gap changes by −101 meV when squeezed and by +39 meV when stretched. Those make no single slope. The squeezed side alone gives a dE/d ln V of 5.07 eV and the stretched side 1.97, and neither counts as a result.", "The remaining notes are on the crystal's structure and ground state.", "At its size, the gap in r²SCAN+rVV10 is typically 20 to 40% too narrow, by our tests, and can be under half the real one."]}, "run_times": {"this_property": ["r²SCAN+rVV10 relaxation in a fixed cell, 9 runs (6 atoms, 288 k-points): from 6 s to 23 s (both of those: 3 steps) on 16 vCPUs (AMD EPYC), summing to 98 s.", "r²SCAN+rVV10 single point with band energies, 3 runs (6 atoms, 200 k-points): from 12 s (bands at 67 k-points) to 13 s (bands at 76 k-points) on 4 vCPUs (AMD EPYC), summing to 37 s.", "Together these used 29 vCPU-minutes."]}}